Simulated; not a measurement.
{"formula": "Mg16IrAl12", "space_group": "Cm", "property": "Mössbauer parameters", "of": {"nucleus": "193Ir"}, "method": {"name": "r²SCAN", "program": "dft", "known_error": "These runs use's own PAW data, which differ from the ground state's."}, "notes": ["Spin–orbit coupling is left out, which can move the gradients at and beside Ir. In our tests it moved some heavy elements' by next to nothing, and Bi's in Bi₂Se₃ by over half."], "structure": {"cell": {"a": 10.396, "b": 14.505, "c": 8.973, "beta": 124.6}, "sites": [["Mg", "2a", 0, 0, 0], ["Mg", "2a", 0.0175, 0, 0.3631], ["Mg", "2a", 0.3197, 0, 0.0594], ["Mg", "2a", 0.3995, 0, 0.6897], ["Mg", "4b", 0.0273, 0.3123, 0.6672], ["Mg", "4b", 0.0576, 0.3788, 0.3779], ["Mg", "4b", 0.2101, 0.2018, 0.0353], ["Mg", "4b", 0.3342, 0.3245, 0.3615], ["Mg", "4b", 0.3543, 0.341, 0.7583], ["Mg", "4b", 0.456, 0.1532, 0.9584], ["Ir", "2a", 0.6887, 0, 0.7137], ["Al", "2a", 0.6556, 0, 0.1876], ["Al", "2a", 0.8294, 0, 0.5556], ["Al", "4b", 0.0039, 0.19, 0.172], ["Al", "4b", 0.1063, 0.0944, 0.7178], ["Al", "4b", 0.1943, 0.1858, 0.5365], ["Al", "4b", 0.238, 0.4086, 0.9867], ["Al", "4b", 0.2694, 0.0914, 0.3359]], "relaxed_in": "r²SCAN", "starting_structure": "a calculated one from the Alexandria database"}, "values": {"sites": {"Ir": {"isomer_shift_mm_per_s": 0.21, "quadrupole_splitting_mm_per_s": -2.32, "Vzz_1e21_V_per_m2": -14.5, "asymmetry": 0.48, "Vzz_axis": "at 16° to its shortest bond (to Al)"}}}, "ground_state": {"method": "r²SCAN", "program": "dft", "energy_above_hull_meV_per_atom": 37, "magnetic_order": "none"}, "notes_on_the_results": {"notes": ["The parameters are for atoms at rest. Velocities are for the γ ray of 73 keV. The splitting has the sign of eQVzz, for the ground level's tabulated quadrupole moment Q of +751 mb (Stone, IAEA, INDC(NDS)-0833, 2021).", "By Löwdin's projections in the DFT code, Ir's d orbitals hold 8.54 electrons, and dxy + dx²−y² − (dxz + dyz)/2 − dz² is +0.13, with z along the axis of Vzz. These counts move charge from anions to cations, so they compare only between sites with like neighbours, and to about 0.03 electron. A positive imbalance makes Vzz more positive, but uneven p orbitals, which aren't counted, often outweigh it.", "The isomer shift is against Ir metal, from the density at the nucleus by a straight line that is fitted to the measured shifts of 7 sites. So few sites make the known error itself unsure, and five of them are complex ions, which we calculated in salts of our own choice."]}, "run_times": {"this_property": ["r²SCAN single point with electric field gradients (29 atoms, 192 k-points): 5.4 min on 4 vCPUs (Intel Xeon).", "r²SCAN single point with electric field gradients on a coarser k-mesh as a check (29 atoms, 96 k-points): 2.5 min on 4 vCPUs (Intel Xeon).", "r²SCAN single point (29 atoms, 180 k-points): 49 s on 16 vCPUs (AMD EPYC).", "Together these used 44 vCPU-minutes."]}}